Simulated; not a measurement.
{"formula": "RhCu5", "space_group": "C2/m", "property": "relaxed structure and formation energy", "method": {"name": "r²SCAN", "program": "dft", "known_error": "On alloys and other crystals with few anions or none in our tests, it missed measured formation enthalpies by 0.05 eV per atom and volumes by 1.5% on average. Its competing phases and elements may have used one too. Put on one zero, their energies agreed within 0.13 meV per atom in nine of ten, but about one magnetic run in fifty ended in another state."}, "notes": ["A learned potential took the relaxation's first steps, and DFT finished it. No distortion of lower symmetry was looked for, except any that an order of spins or orbitals brings, so the crystal may be unstable against one.", "The hull is built from a list of measured and predicted phases of these elements, in the same method. Most of those were relaxed by a learned potential and then loosely by DFT, which in a few left the potential's cell as it was.", "In our tests the cohesive energies of 22 transition metals missed by 0.4 eV per atom on average, and a compound carries its elements' errors in proportion.", "The states at the Fermi level are averaged over about 0.1 eV.", "A label such as Cu1 counts that element's sites, in the structure's order.", "The formation energy is relative to fcc Rh and fcc Cu.", "Our list of phases has no other structure of this formula, so none was compared."], "values": {"formation_energy_eV_per_atom": 0.015, "energy_above_hull_meV_per_atom": 15, "cohesive_energy_eV_per_atom": 4.14, "band_gap_eV": 0.0, "states_at_fermi_level_per_eV_per_atom": 0.41, "unenhanced_sommerfeld_coefficient_mJ_per_K2_per_mol_of_atoms": 0.96, "density_g_per_cm3": 9.77, "volume_Å3_per_atom": 11.92, "magnetic_order": "none", "dimensions_of_bonding": 3, "is_polar": false, "nearest_neighbours_Å": {"Cu–Cu": 2.52, "Rh–Cu": 2.56}, "neighbours": {"Rh": "12 Cu (8 at 2.56 and 4 at 2.61 Å) [cuboctahedron]", "Cu1": "10 Cu (2 at 2.52, 4 at 2.56 and 4 at 2.57 Å) and 2 Rh at 2.56 Å [cuboctahedron]", "Cu2": "10 Cu at 2.52 to 2.60 Å and 2 Rh at 2.61 Å [cuboctahedron]", "Cu3": "9 Cu at 2.52 to 2.62 Å and 3 Rh at 2.56 Å [cuboctahedron]"}, "shortest_distances_of_other_pairs_Å": {"Rh–Rh": 3.65}, "lowest_mixture_of_other_formulas": [{"formula": "Cu", "share_of_atoms": 0.833}, {"formula": "Rh", "share_of_atoms": 0.167}], "energy_above_that_mixture_meV_per_atom": 15}, "structure": {"cell": {"a": 7.998, "b": 3.654, "c": 5.119, "beta": 107.07}, "sites": [["Rh", "2a", 0, 0, 0], ["Cu", "2c", 0, 0, 0.5], ["Cu", "4i", 0.3301, 0, 0.6623], ["Cu", "4i", 0.3342, 0, 0.1722]], "relaxed_in": "r²SCAN", "before_relaxation": {"source": "a calculated one from the Alexandria database", "space_group": "C2/m", "cell": {"a": 8.104, "b": 3.7, "c": 5.19, "beta": 106.91}, "sites": [["Rh", "2a", 0, 0, 0], ["Cu", "2c", 0, 0, 0.5], ["Cu", "4i", 0.3305, 0, 0.6629], ["Cu", "4i", 0.334, 0, 0.1719]]}}, "notes_on_the_results": {"notes": ["The relaxed crystal is itself among the listed phases, one from Alexandria.", "No lower state came from starting with parallel or opposed spins."]}, "run_times": {"relaxation_and_ground_state": ["The learned potential PET-MAD, first guess at the structure, which DFT may not use (6 atoms): 13 s on 4 vCPUs (AMD EPYC).", "r²SCAN single point, 8 runs (6 atoms): from 11 s (480 k-points, light settings) to 21 s (480 k-points, spin-polarised, light settings) on 4 vCPUs (AMD EPYC), summing to 2.1 min.", "r²SCAN single point, 4 runs (12 atoms, spin-polarised, light settings): from 13 s (240 k-points) to 26 s (288 k-points) on 16 vCPUs (AMD EPYC), summing to 74 s.", "r²SCAN relaxation, 2 runs (6 atoms): 10 s (540 k-points, 5 steps) and 18 s (1,280 k-points, 6 steps) on 16 vCPUs (AMD EPYC).", "r²SCAN single point with band energies (6 atoms, 672 k-points, bands at 873 k-points): 10 s on 16 vCPUs (AMD EPYC).", "Together these used 39 vCPU-minutes."]}}